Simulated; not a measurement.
{"formula": "La2Pd2Ga3", "space_group": "C2/m", "property": "orbital make-up of the electronic states", "method": {"name": "r²SCAN, with Löwdin's projections of the states", "program": "our DFT code", "known_error": "In our tests on 61 crystals, our DFT code and VASP agreed within 0.05 eV on a centre and 1 point on a share nine times in ten, but another choice of orbitals often changes a share by 10 to 60% of itself, and typically moves a centre by 0.1 eV, or by 0.3 for an early metal's d and 0.7 for a metal's p."}, "notes": ["Our DFT code projects the states on free atoms' orbitals, made orthogonal by Löwdin's method, and our own script averages over energy, so counts and shares are approximate.", "A shell's centre is the mean energy of the middle 80% of its filled states, over all its element's atoms, and its marks are the means around their 10% and 90% points. Its count includes its share of the bonds, so a formally empty shell has one too.", "Energies are from the Fermi level, and states are counted down to −12 eV, or −17 for La 5d, Ga 4s and Ga 4p. A shell may have gaps between its marks, so its centre is a mean and needn't be a level. Weight in a distant band can pull a mark far out, and the centre too.", "Densities of states are of both spins, and are converged to about 5%, except beside narrow peaks and in dips. Those at the Fermi level are averaged over about 0.1 eV, so beside a steep edge they take in its tail.", "The rest of the states lies in shells that aren't named, such as most elements' outer s, or in no orbital, as between the atoms. Most metals' empty p shells aren't projected on, so their neighbours' counts and shares take in part of that weight.", "The d shell of La is wide enough to take in part of the neighbours' states, so its weight in the filled states and at the Fermi level can be too high.", "The f shell of La is empty in the free atom, so its count is mixed in from other states, and its weight in the filled states and at the Fermi level depends much on the projection."], "structure": {"cell": {"a": 10.51, "b": 4.466, "c": 6.875, "beta": 115.49}, "sites": [["La", "4i", 0.352, 0, 0.2272], ["Pd", "4i", 0.3649, 0, 0.7744], ["Ga", "2a", 0, 0, 0], ["Ga", "4i", 0.1192, 0, 0.431]], "relaxed_in": "r²SCAN", "starting_structure": "a calculated one from the Alexandria database"}, "values": {"filled_shells": {"La 5d": {"electrons_per_atom": 2.2, "centre_eV": -2.25, "lower_mark_eV": -6.3, "upper_mark_eV": -0.3}, "La 4f": {"electrons_per_atom": 0.2, "centre_eV": -1.87, "lower_mark_eV": -4.4, "upper_mark_eV": -0.2}, "Pd 4d": {"electrons_per_atom": 9.2, "centre_eV": -3.49, "lower_mark_eV": -4.5, "upper_mark_eV": -2.3}, "Ga 4s": {"electrons_per_atom": 1.1, "centre_eV": -6.44, "lower_mark_eV": -8.4, "upper_mark_eV": -1.9}, "Ga 4p": {"electrons_per_atom": 2.0, "centre_eV": -2.68, "lower_mark_eV": -6.4, "upper_mark_eV": -0.5}}, "states_at_the_fermi_level_per_eV_per_atom": 0.48, "mean_states_per_eV_per_atom_in_ranges_from_the_fermi_level": {"−1.5 to 0 eV": 0.55, "−0.3 to 0 eV": 0.48, "0 to 0.3 eV": 0.57, "0 to 1.5 eV": 0.6}, "shares_at_the_fermi_level_percent": {"La 5d": 43, "Ga 4p": 31, "Pd 4d": 9, "La 4f": 5, "Ga 4s": 4, "the rest": 8}, "states_at_the_fermi_level_per_eV_per_atom_of_its_element": {"La 5d": 0.73, "La 4f": 0.084, "Pd 4d": 0.15, "Ga 4s": 0.042, "Ga 4p": 0.35}}, "ground_state": {"method": "r²SCAN", "program": "our DFT code", "energy_above_hull_meV_per_atom": 83, "magnetic_order": "none"}, "notes_on_the_results": {"notes": ["Within 1.5 eV of the Fermi level the density of states, per eV and atom and averaged over about 0.1 eV, is highest (0.77) at −0.60 eV. Within 1.5 eV of the Fermi level it is lowest (0.42) at the lower end of that range."]}, "run_times": {"this_property": ["Our DFT code, r²SCAN single point with density of states (7 atoms, 486 k-points, 2,816-point k-mesh for the density of states): 39 s on 16 vCPUs (AMD EPYC)."]}}